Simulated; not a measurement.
{"formula": "MnNi6Zn5", "space_group": "Cmmm", "property": "plasma frequency and Fermi velocity", "method": {"name": "r²SCAN", "program": "The DFT code and BoltzTraP2 26.3.1", "known_error": "In our tests on 28 metals, its plasma frequencies missed the measured ones by 13% in the median and were mostly too high, most of all in the magnets Fe and FeSn, at 1.7 and 2.6 times the measured."}, "notes": ["BoltzTraP2 interpolated the bands from 2294 irreducible k-points. The sums over the Fermi surface are at 300 K, without spin–orbit coupling. The plasma frequency is Drude's, unscreened. All electrons are taken to have one mean free path λ, which isn't calculated. Correlations that make electrons heavier are left out.", "These are the figures of the magnetic order that is given, and can change much with that order.", "The remaining notes are on the crystal's structure and ground state.", "r²SCAN can give a metal moments that are too large, or that the real one lacks, and can choose the wrong order."], "structure": {"cell": {"a": 3.82, "b": 11.463, "c": 6.391}, "sites": [["Mn", "2a", 0, 0, 0], ["Ni", "4l", 0, 0.5, 0.2515], ["Ni", "8n", 0, 0.1674, 0.2515], ["Zn", "2d", 0, 0, 0.5], ["Zn", "4i", 0, 0.3338, 0], ["Zn", "4j", 0, 0.3341, 0.5]], "relaxed_in": "r²SCAN", "starting_structure": "a calculated one from the Alexandria database"}, "values": {"plasma_frequency_eV": 4.26, "rms_fermi_velocity_1e5_m_per_s": 5.29, "resistivity_times_mean_free_path_1e-16_ohm_m2": 15.6, "lowest_plasma_frequency_eV": 2.74, "highest_plasma_frequency_eV": 5.31, "resistivity_times_mean_free_path_along_best_axis_1e-16_ohm_m2": 10.7, "resistivity_times_mean_free_path_along_worst_axis_1e-16_ohm_m2": 30.4}, "ground_state": {"method": "r²SCAN", "program": "dft", "energy_above_hull_meV_per_atom": 14, "magnetic_order": "antiferromagnetic"}, "notes_on_the_results": {"notes": ["The plasma frequency is 5.31 eV along c, 4.32 along a and 2.74 along b, with a root mean square of 4.26. On their own k-mesh, these sums have 0.29 states per eV and atom at the Fermi level.", "The resistivity times λ is 10.7 × 10⁻¹⁶ Ω m² along c, 15.3 along a and 30.4 along b, with a harmonic mean of 15.6."]}, "run_times": {"this_property": ["r²SCAN single point with band energies, 24 runs (24 atoms, 324 k-points, spin-polarised): from 56 s (bands at 147 k-points) to 4.9 min (bands at 279 k-points) on 16 vCPUs, summing to 62 min.", "BoltzTraP2, band interpolation and Boltzmann transport, 5 runs (24 atoms, 24 bands): from 6 s (66 irreducible k-points) to 38 s (2,294 irreducible k-points) on 4 vCPUs (AMD EPYC), summing to 65 s.", "Together these used 17 vCPU-hours."]}}